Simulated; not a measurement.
{"formula": "UFe2B6", "space_group": "Immm", "property": "plasma frequency and Fermi velocity", "method": {"name": "r²SCAN", "program": "The DFT code and BoltzTraP2 26.3.1", "known_error": "In our tests on 28 metals, its plasma frequencies missed the measured ones by 13% in the median and were mostly too high, most of all in the magnets Fe and FeSn, at 1.7 and 2.6 times the measured."}, "notes": ["BoltzTraP2 interpolated the bands from 1488 irreducible k-points. The sums over the Fermi surface are at 300 K, without spin–orbit coupling. The plasma frequency is Drude's, unscreened. All electrons are taken to have one mean free path λ, which isn't calculated. Correlations that make electrons heavier are left out.", "In reality an actinide's 5f bands are much changed by spin–orbit coupling and by correlation, which are left out, so these figures are only a rough guide wherever those bands reach the Fermi level.", "These are the figures of the magnetic order that is given, and can change much with that order.", "The remaining notes are on the crystal's structure and ground state.", "A partly filled 5f shell has several states in r²SCAN, and a calculation can end in one that is up to 0.1 eV per atom above the lowest, with another gap and another ranking of the magnetic orders. In our tests, r²SCAN's volumes for metals with moments on uranium ran from 4% too small to 7% too large.", "DFT can miss strong correlation in the 5f bands of uranium, so the real states at the Fermi level may be quite different.", "r²SCAN can give a metal moments that are too large, or that the real one lacks, and can choose the wrong order."], "caution": "The crystal's structure or ground state is in some doubt; see the notes after the results.", "structure": {"cell": {"a": 3.07, "b": 6.266, "c": 8.272}, "sites": [["U", "2a", 0, 0, 0], ["Fe", "4j", 0.5, 0, 0.3453], ["B", "4h", 0, 0.1442, 0.5], ["B", "8l", 0, 0.2413, 0.3057]], "relaxed_in": "r²SCAN", "starting_structure": "a calculated one from the Materials Project"}, "values": {"plasma_frequency_eV": 2.29, "rms_fermi_velocity_1e5_m_per_s": 1.84, "resistivity_times_mean_free_path_1e-16_ohm_m2": 20.5, "lowest_plasma_frequency_eV": 2.1, "highest_plasma_frequency_eV": 2.45, "resistivity_times_mean_free_path_along_best_axis_1e-16_ohm_m2": 19.9, "resistivity_times_mean_free_path_along_worst_axis_1e-16_ohm_m2": 21.5}, "ground_state": {"method": "r²SCAN", "program": "dft", "energy_above_hull_meV_per_atom": 0, "magnetic_order": "antiferromagnetic", "kind_of_order_is_decided_in_this_method": false}, "notes_on_the_results": {"notes": ["The plasma frequency is 2.45 eV along b, 2.31 along a and 2.10 along c, with a root mean square of 2.29. On their own k-mesh, these sums have 0.53 states per eV and atom at the Fermi level.", "The resistivity times λ is 19.9 × 10⁻¹⁶ Ω m² along b, 20.3 along a and 21.5 along c, with a harmonic mean of 20.5.", "The remaining notes are on the crystal's structure and ground state.", "The ground state's moments on uranium are the spins alone, without the orbital moments that spin–orbit coupling brings. The real moments on uranium, and their order, may be quite different, and in many such metals they vanish.", "The magnetic order is undecided, since the lowest states are too close to rank with confidence."]}, "run_times": {"this_property": ["r²SCAN single point with band energies, 9 runs (18 atoms, 560 k-points, spin-polarised): from 91 s (bands at 90 k-points) to 2.4 min (bands at 570 k-points) on 16 vCPUs (AMD EPYC), summing to 17 min.", "BoltzTraP2, band interpolation and Boltzmann transport, 4 runs (18 atoms, 14 bands): from 4 s (90 irreducible k-points) to 14 s (1,488 irreducible k-points) on 4 vCPUs (Intel Xeon), summing to 29 s.", "Together these used 4.5 vCPU-hours."]}}